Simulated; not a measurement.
{"formula": "AlMoO(PO4)2", "space_group": "P4/ncc", "property": "electric field gradients and quadrupole couplings", "method": {"name": "r²SCAN+U (U = 2.7 eV on Mo)", "program": "dft", "known_error": "In our tests on 74 crystals, none a known magnet or with a U, 83 quadrupole couplings lay typically 10% from the measured ones, but small ones can be far off, and in four salts with nearly degenerate d orbitals Fe's Mössbauer splittings were mostly 1.6 to 3 times too large."}, "notes": ["The gradients are for atoms at rest. Vzz is the tensor's principal value of largest size. A coupling is the size of eQVzz/h, for the isotope's tabulated quadrupole moment Q (Stone, IAEA, INDC(NDS)-0833, 2021). A site's number counts its element's sites in the structure's order.", "The gradients are those of the magnetic state, whose order, uneven filling of the orbitals or slight distortion can give a site a gradient or an asymmetry that the structure's symmetry forbids. Where it makes a site's atoms differ, the largest is given. An NQR line leaves out the hyperfine field of that order, which would split it.", "The remaining notes are on the crystal's structure and ground state.", "The gap in r²SCAN+U may be too narrow, but a U on Mo or W can also open a gap in a crystal that is really a metal.", "r²SCAN+U can choose the wrong magnetic order, or give one to a crystal that really has none.", "A U can give moments to a compound with one d electron that really has none, as it does the metal SrVO₃, and VO₂, whose ions really pair."], "caution": "Some of these results are doubtful; see the notes after them.", "values": {"sites": {"Al": {"Vzz_1e21_V_per_m2": -0.045, "asymmetry": 0.0, "Vzz_axis": "along c", "isotope": "27Al", "quadrupole_coupling_size_MHz": 0.161, "highest_NQR_line_MHz": 0.048}, "Mo": {"Vzz_1e21_V_per_m2": 21.7, "asymmetry": 0.0, "isotope": "95Mo", "quadrupole_coupling_size_MHz": 11.5, "highest_NQR_line_MHz": 3.46}, "P": {"Vzz_1e21_V_per_m2": -0.6, "asymmetry": 0.99}, "O1": {"Vzz_1e21_V_per_m2": -0.168, "asymmetry": 0.0, "isotope": "17O", "quadrupole_coupling_size_MHz": 0.104, "highest_NQR_line_MHz": 0.031}, "O2": {"Vzz_1e21_V_per_m2": 10.4, "asymmetry": 0.1, "isotope": "17O", "quadrupole_coupling_size_MHz": 6.46, "highest_NQR_line_MHz": 1.93}, "O3": {"Vzz_1e21_V_per_m2": 10.7, "asymmetry": 0.09, "isotope": "17O", "quadrupole_coupling_size_MHz": 6.62, "highest_NQR_line_MHz": 1.98}}}, "structure": {"origin_choice": 2, "cell": {"a": 8.812, "c": 8.718}, "sites": [["Al", "4b", 0.75, 0.25, 0], ["Mo", "4c", 0.25, 0.25, 0.1708], ["P", "8f", 0.0651, 0.9349, 0.25], ["O", "4c", 0.25, 0.25, 0.4793], ["O", "16g", 0.085, 0.1067, 0.2265], ["O", "16g", 0.1178, 0.6512, 0.6084]], "relaxed_in": "r²SCAN+U (U = 2.7 eV on Mo)", "starting_structure": "a measured one from the Crystallography Open Database"}, "ground_state": {"method": "r²SCAN+U", "program": "dft", "energy_above_hull_meV_per_atom": 0, "magnetic_order": "antiferromagnetic"}, "notes_on_the_results": {"notes": ["By Löwdin's projections, Al's p orbital along the axis of Vzz holds 0.36 electrons, and the two across it 0.38 each on average. These counts move charge from anions to cations, so they compare only between sites with like neighbours, and to about 0.03 electron. In our tests an imbalance of under 0.2 electron followed the gradient poorly.", "Where the asymmetry is near 1, Vzz's sign and axis say little.", "The remaining notes are on the crystal's structure and ground state.", "The electrons with a U may settle in several states, and this is the lowest that a search found in this cell."]}, "run_times": {"this_property": ["r²SCAN+U single point with electric field gradients (52 atoms, 54 k-points, spin-polarised): 99 s on 16 vCPUs (AMD EPYC).", "r²SCAN+U single point (52 atoms, 54 k-points, spin-polarised): 85 s on 16 vCPUs (AMD EPYC).", "Together these used 49 vCPU-minutes."]}}